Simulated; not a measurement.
{"formula": "WAl5", "space_group": "R-3c", "property": "orbital make-up of the electronic states", "method": {"name": "r²SCAN, with Löwdin's projections of the states", "program": "our DFT code", "known_error": "In our tests on 61 crystals, our DFT code and VASP agreed within 0.05 eV on a centre and 1 point on a share nine times in ten, but another choice of orbitals often changes a share by 10 to 60% of itself, and typically moves a centre by 0.1 eV, or by 0.3 for an early metal's d and 0.7 for a metal's p."}, "notes": ["Our DFT code projects the states on free atoms' orbitals, made orthogonal by Löwdin's method, and our own script averages over energy, so counts and shares are approximate.", "A shell's centre is the mean energy of the middle 80% of its filled states, over all its element's atoms, and its marks are the means around their 10% and 90% points. Its count includes its share of the bonds, so a formally empty shell has one too.", "Energies are from the Fermi level, and states are counted down to −17 eV. A shell may have gaps between its marks, so its centre is a mean and needn't be a level. Weight in a distant band can pull a mark far out, and the centre too.", "Densities of states are of both spins, and are converged to about 5%, except beside narrow peaks and in dips. Those at the Fermi level are averaged over about 0.1 eV, so beside a steep edge they take in its tail.", "The rest of the states lies in shells that aren't named, such as most elements' outer s, or in no orbital, as between the atoms. Most metals' empty p shells aren't projected on, so their neighbours' counts and shares take in part of that weight.", "These states are calculated without spin–orbit coupling, which would split W 5d."], "structure": {"cell": {"a": 4.895, "c": 26.243}, "sites": [["W", "6b", 0, 0, 0], ["Al", "12c", 0, 0, 0.1688], ["Al", "18e", 0.3427, 0, 0.25]], "relaxed_in": "r²SCAN", "starting_structure": "a calculated one from the Alexandria database"}, "values": {"filled_shells": {"W 5d": {"electrons_per_atom": 5.5, "centre_eV": -2.6, "lower_mark_eV": -5.6, "upper_mark_eV": -1.1}, "Al 3p": {"electrons_per_atom": 2.1, "centre_eV": -4.75, "lower_mark_eV": -9.2, "upper_mark_eV": -1.5}}, "states_at_the_fermi_level_per_eV_per_atom": 0.24, "mean_states_per_eV_per_atom_in_ranges_from_the_fermi_level": {"−1.5 to 0 eV": 0.24, "−0.3 to 0 eV": 0.18, "0 to 0.3 eV": 0.32, "0 to 1.5 eV": 0.38}, "shares_at_the_fermi_level_percent": {"Al 3p": 50, "W 5d": 31, "the rest": 19}, "states_at_the_fermi_level_per_eV_per_atom_of_its_element": {"W 5d": 0.45, "Al 3p": 0.14}}, "ground_state": {"method": "r²SCAN", "program": "our DFT code", "energy_above_hull_meV_per_atom": 13, "magnetic_order": "none"}, "notes_on_the_results": {"notes": ["Within 1.5 eV of the Fermi level the density of states, per eV and atom and averaged over about 0.1 eV, is highest (0.84) at the lower end of that range. Within 1.5 eV of the Fermi level it is lowest (0.14) at −0.30 eV.", "The remaining notes are on the crystal's structure and ground state.", "The crystal lies 13 meV per atom above another structure of this formula, one from the Materials Project in space group P6_322."]}, "run_times": {"this_property": ["Our DFT code, r²SCAN single point with density of states (12 atoms, 9×9×9 k-mesh, 16×16×16 k-mesh for the density of states): 39 s on 16 vCPUs (Intel Xeon)."]}}